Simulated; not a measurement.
{"formula": "NbVPt6", "space_group": "P4/mmm", "property": "relaxed structure and formation energy", "method": {"name": "r²SCAN", "program": "our DFT code", "known_error": "On magnetic metals in our tests, it missed measured formation enthalpies by 0.08 eV per atom and volumes by 2% on average. Its competing phases and elements may have used any of our builds. Put on one zero, their energies agreed within 0.13 meV per atom in nine of ten, but about one magnetic run in fifty ended in another state."}, "notes": ["A learned potential took the relaxation's first steps, and DFT finished it. No distortion of lower symmetry was looked for, except any that an order of spins or orbitals brings, so the crystal may be unstable against one.", "The values with spin–orbit coupling rest on a further run, with no atom moved and the spins started along c. All the others leave it out. In our tests on six compounds, our DFT code and VASP differed by 0.01 eV per atom on average in the coupling's effect on the formation energy.", "The hull is built from a list of measured and predicted phases of these elements, in the same method. Most of those were relaxed by a learned potential and then loosely by DFT, which in a few left the potential's cell as it was.", "In our tests the cohesive energies of 22 transition metals missed by 0.4 eV per atom on average, and a compound carries its elements' errors in proportion.", "The states at the Fermi level are averaged over about 0.1 eV.", "A label such as Pt1 counts that element's sites, in the structure's order.", "The formation energy is relative to bcc Nb, bcc V and fcc Pt.", "Our list of phases has no other structure of this formula, so none was compared.", "r²SCAN can give a metal moments that are too large, or that the real one lacks, and can choose the wrong order."], "structure": {"cell": {"a": 3.948, "c": 7.869}, "sites": [["Nb", "1a", 0, 0, 0], ["V", "1b", 0, 0, 0.5], ["Pt", "1c", 0.5, 0.5, 0], ["Pt", "1d", 0.5, 0.5, 0.5], ["Pt", "4i", 0, 0.5, 0.2488]], "relaxed_in": "r²SCAN", "before_relaxation": {"source": "a calculated one from the Alexandria database", "space_group": "P4/mmm", "cell": {"a": 3.974, "c": 7.91}, "sites": [["Nb", "1a", 0, 0, 0], ["V", "1b", 0, 0, 0.5], ["Pt", "1c", 0.5, 0.5, 0], ["Pt", "1d", 0.5, 0.5, 0.5], ["Pt", "4i", 0, 0.5, 0.2504]]}}, "values": {"formation_energy_eV_per_atom": -0.588, "energy_above_hull_meV_per_atom": 36, "cohesive_energy_eV_per_atom": 6.24, "band_gap_eV": 0.0, "states_at_fermi_level_per_eV_per_atom": 0.46, "unenhanced_sommerfeld_coefficient_mJ_per_K2_per_mol_of_atoms": 1.07, "density_g_per_cm3": 17.79, "volume_Å3_per_atom": 15.34, "magnetic_order": "ferromagnetic", "kind_of_order_is_decided_in_this_method": true, "net_moment_μB_per_formula_unit": 2.14, "formation_energy_with_spin_orbit_eV_per_atom": -0.569, "band_gap_with_spin_orbit_eV": 0.0, "states_at_fermi_level_with_spin_orbit_per_eV_per_atom": 0.48, "dimensions_of_bonding": 3, "is_polar": false, "nearest_neighbours_Å": {"Nb–Pt": 2.78, "Pt–Pt": 2.78, "V–Pt": 2.79}, "neighbours": {"Nb": "12 Pt (8 at 2.78 and 4 at 2.79 Å) [cuboctahedron]", "V": "12 Pt at 2.79 Å [cuboctahedron]", "Pt1": "8 Pt at 2.78 Å and 4 Nb at 2.79 Å [cuboctahedron]", "Pt2": "4 V at 2.79 Å and 8 Pt at 2.79 Å [cuboctahedron]", "Pt3": "2 Nb at 2.78 Å, 8 Pt (2 at 2.78 and 6 at 2.79 Å) and 2 V at 2.79 Å [cuboctahedron]"}, "shortest_distances_of_other_pairs_Å": {"Nb–V": 3.93, "Nb–Nb": 3.95, "V–V": 3.95}, "lowest_mixture_of_other_formulas": [{"formula": "NbPt3", "space_group": "Pmmn", "share_of_atoms": 0.5, "formation_energy_eV_per_atom": -0.724, "structure_is_from": "the Materials Project"}, {"formula": "VPt3", "space_group": "Pm-3m", "share_of_atoms": 0.5, "formation_energy_eV_per_atom": -0.524, "structure_is_from": "the Materials Project"}], "energy_above_that_mixture_meV_per_atom": 36}, "run_times": {"relaxation_and_ground_state": ["The learned potential PET-OMat, first guess at the structure, which DFT may not use (8 atoms): 13 s on 4 vCPUs (AMD EPYC).", "Our DFT code, r²SCAN single point, 10 runs: from 14 s (8 atoms, 384 k-points, light settings) to 40 s (8 atoms, 810 k-points, spin-polarised) on 4 vCPUs, summing to 4.3 min.", "Our DFT code, r²SCAN single point, 6 runs (spin-polarised): from 10 s (16 atoms, 200 k-points, light settings) to 42 s (32 atoms, 96 k-points, light settings) on 16 vCPUs, summing to 2.5 min.", "Our DFT code, r²SCAN relaxation, 4 runs (spin-polarised): from 15 s (8 atoms, 784 k-points, 4 steps) to 39 s (16 atoms, 392 k-points, 4 steps) on 16 vCPUs, summing to 1.8 min.", "Our DFT code, r²SCAN single point with band energies (8 atoms, 784 k-points, bands at 186 k-points, spin-polarised): 15 s on 16 vCPUs (AMD EPYC).", "Our DFT code, r²SCAN single point with density of states (8 atoms, 144 k-points, 1,152-point k-mesh for the density of states, spin-polarised): 12 s on 16 vCPUs (AMD EPYC).", "Our DFT code, r²SCAN+SOC single point with density of states (8 atoms, 144 k-points, 1,152-point k-mesh for the density of states): 27 s on 16 vCPUs (AMD EPYC).", "Together these used 1.7 vCPU-hours."]}}